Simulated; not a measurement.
{"material": "amorphous Ta₀.₇Ho₀.₃O₂.₂ on GaN", "family": "amorphous insulators on GaN and silicon carbide", "design": {"channel": "GaN", "host": "Ta", "guest": "Ho", "share": 0.3, "nitrogen": 0}, "what": "one periodic stack of amorphous Ta₀.₇Ho₀.₃O₂.₂ and GaN(0001), with two interfaces", "formula": "Ga120Ho9Ta21H18N120O75", "method": "Quenched from the melt with the learned potential PET-MAD, and partly relaxed in r²SCAN (our DFT code) with the channel's inner planes held. The barriers use this stack's line-up, HSE06 edges for the channel, and dielectric-dependent PBE0 edges for the vibrating glass. The channel is two mirrored halves, whose backs are capped with hydrogen and face each other across a gap.", "check_against_measurements": {"summary": "Barriers for holes were compared with 18 photoemission values from three groups, mostly of simple oxides on GaN. A change of insulator within one group's values was 0.63 eV off, against 1.03 eV for predicting no change, but among the metal oxides alone it was hardly better than predicting no change. Barriers for electrons failed the same check (1.6 eV off, no better than no change), and oxynitrides, the interface's own dipole and the other properties are unchecked.", "properties": {"barrier for holes": {"bar": "missed, with an error in a change of 0.63 eV, where 0.5 was allowed and predicting no change gives 1.03", "least_change_taken_as_resolved": "0.65 eV"}}, "failed": {"barrier for electrons": "an error in a change of 1.63 eV, against a bar of 0.50 and 1.60 for predicting no change"}}, "known_limit": "Against 12 measured cases on GaN and SiC, ten of this method's conduction edges were within about 0.8 eV, as often high as low. MgO's was about 3 eV too low, and that of an oxide of Al and Ti 1.5 eV too high. So a change in the barrier for electrons between insulators was no better than predicting none. Where our DFT code holds a lanthanide's 4f shell in the core, it uses pslibrary's PAW files with an added f projector. That projector was set by agreement with VASP, so a repeat in VASP isn't wholly independent.", "caveats": ["The learned potential treated Ho as Y. DFT has Ho with its 4f shell in the core, so the edges leave out any 4f levels.", "By our own rule, a cell is partly crystallised if its cations' strongest Bragg peak is over half a perfect crystal's. Glassy ones have 0.15 to 0.4 of it, and some lie between.", "The hybrid's gaps of these glasses can miss those of real films by about 2 eV either way. Silica's is 9.9 eV against a measured 8.9 (Afanas'ev and Stesmans, 2000), and MgO's barriers on GaN are 2.3 eV for holes and 0.1 for electrons, against a measured 1.2 and 2.8 (Supardan and colleagues, 2019)."], "against_photoemission": "This very pair wasn't compared. In the check's Ta₂O₅ on GaN, the insulator's conduction edge over the channel's valence edge is 0.78 eV above one group's measured value, and the barrier for holes is 0.44 eV above one group's measured value. This design may miss by another amount.", "quench_ps": 13.8, "partly_crystallised": false, "strongest_bragg_peak_of_the_cations": 0.281, "barriers_ev": {"electrons": 1.105, "holes": 1.508}, "r2scan_gap_at_one_k_point_ev": 2.424, "largest_force_left_ev_angstrom": 0.105, "structure_from_learned_potential": {"lattice_angstrom": [[9.567, 5.524, 0.0], [-9.567, 5.524, 0.0], [0.0, 0.0, 45.028]], "sites_fractional": [["Ga", 0.0054, 0.5051, 0.6224], ["Ga", 0.1712, 0.8364, 0.6254], ["Ga", 0.9956, 0.0024, 0.6195], ["Ga", 0.1659, 0.3397, 0.6207], ["Ga", 0.3356, 0.6768, 0.6199], ["Ga", 0.3308, 0.173, 0.6237], ["Ga", 0.4952, 0.5053, 0.6241], ["Ga", 0.6653, 0.8426, 0.6259], ["Ga", 0.5041, 0.0093, 0.6271], ["Ga", 0.6614, 0.3352, 0.6257], ["Ga", 0.8323, 0.6678, 0.6162], ["Ga", 0.8333, 0.1719, 0.6241], ["N", 0.1673, 0.6739, 0.6073], ["N", 0.3344, 0.006, 0.6109], ["N", 0.1651, 0.1695, 0.6076], ["N", 0.3332, 0.5069, 0.6079], ["N", 0.5043, 0.8452, 0.6088], ["N", 0.4957, 0.3395, 0.6093], ["N", 0.6661, 0.6727, 0.6103], ["N", 0.8285, 0.0013, 0.6084], ["N", 0.6658, 0.1734, 0.6096], ["N", 0.8334, 0.5008, 0.6097], ["N", 0.0023, 0.8348, 0.6095], ["N", 0.9985, 0.3372, 0.6081], ["Ga", 0.1667, 0.6679, 0.5649], ["Ga", 0.3346, 0.0009, 0.5668], ["Ga", 0.1678, 0.1675, 0.5649], ["Ga", 0.3334, 0.5007, 0.565], ["Ga", 0.5016, 0.8366, 0.5659], ["Ga", 0.4994, 0.3338, 0.5661], ["Ga", 0.6645, 0.6677, 0.5654], ["Ga", 0.8313, 0.0, 0.5655], ["Ga", 0.6658, 0.1668, 0.5666], ["Ga", 0.8329, 0.4975, 0.5653], ["Ga", 0.0027, 0.8346, 0.5649], ["Ga", 0.9991, 0.333, 0.5653], ["N", 0.0, 0.5, 0.5512], ["N", 0.1667, 0.8333, 0.5512], ["N", 0.0, 0.0, 0.5512], ["N", 0.1667, 0.3333, 0.5512], ["N", 0.3333, 0.6667, 0.5512], ["N", 0.3333, 0.1667, 0.5512], ["N", 0.5, 0.5, 0.5512], ["N", 0.6667, 0.8333, 0.5512], ["N", 0.5, 0.0, 0.5512], ["N", 0.6667, 0.3333, 0.5512], ["N", 0.8333, 0.6667, 0.5512], ["N", 0.8333, 0.1667, 0.5512], ["Ga", 0.0, 0.5, 0.5078], ["Ga", 0.1667, 0.8333, 0.5078], ["Ga", 0.0, 0.0, 0.5078], ["Ga", 0.1667, 0.3333, 0.5078], ["Ga", 0.3333, 0.6667, 0.5078], ["Ga", 0.3333, 0.1667, 0.5078], ["Ga", 0.5, 0.5, 0.5078], ["Ga", 0.6667, 0.8333, 0.5078], ["Ga", 0.5, 0.0, 0.5078], ["Ga", 0.6667, 0.3333, 0.5078], ["Ga", 0.8333, 0.6667, 0.5078], ["Ga", 0.8333, 0.1667, 0.5078], ["N", 0.1667, 0.6667, 0.4935], ["N", 0.3333, 1.0, 0.4935], ["N", 0.1667, 0.1667, 0.4935], ["N", 0.3333, 0.5, 0.4935], ["N", 0.5, 0.8333, 0.4935], ["N", 0.5, 0.3333, 0.4935], ["N", 0.6667, 0.6667, 0.4935], ["N", 0.8333, 1.0, 0.4935], ["N", 0.6667, 0.1667, 0.4935], ["N", 0.8333, 0.5, 0.4935], ["N", 0.0, 0.8333, 0.4935], ["N", 1.0, 0.3333, 0.4935], ["Ga", 0.1667, 0.6667, 0.4501], ["Ga", 0.3333, 1.0, 0.4501], ["Ga", 0.1667, 0.1667, 0.4501], ["Ga", 0.3333, 0.5, 0.4501], ["Ga", 0.5, 0.8333, 0.4501], ["Ga", 0.5, 0.3333, 0.4501], ["Ga", 0.6667, 0.6667, 0.4501], ["Ga", 0.8333, 1.0, 0.4501], ["Ga", 0.6667, 0.1667, 0.4501], ["Ga", 0.8333, 0.5, 0.4501], ["Ga", 0.0, 0.8333, 0.4501], ["Ga", 1.0, 0.3333, 0.4501], ["N", 0.0, 0.5, 0.4359], ["N", 0.1667, 0.8333, 0.4359], ["N", 0.0, 0.0, 0.4359], ["N", 0.1667, 0.3333, 0.4359], ["N", 0.3333, 0.6667, 0.4359], ["N", 0.3333, 0.1667, 0.4359], ["N", 0.5, 0.5, 0.4359], ["N", 0.6667, 0.8333, 0.4359], ["N", 0.5, 0.0, 0.4359], ["N", 0.6667, 0.3333, 0.4359], ["N", 0.8333, 0.6667, 0.4359], ["N", 0.8333, 0.1667, 0.4359], ["Ga", 0.0, 0.5, 0.3924], ["Ga", 0.1667, 0.8333, 0.3924], ["Ga", 0.0, 0.0, 0.3924], ["Ga", 0.1667, 0.3333, 0.3924], ["Ga", 0.3333, 0.6667, 0.3924], ["Ga", 0.3333, 0.1667, 0.3924], ["Ga", 0.5, 0.5, 0.3924], ["Ga", 0.6667, 0.8333, 0.3924], ["Ga", 0.5, 0.0, 0.3924], ["Ga", 0.6667, 0.3333, 0.3924], ["Ga", 0.8333, 0.6667, 0.3924], ["Ga", 0.8333, 0.1667, 0.3924], ["N", 0.1667, 0.6667, 0.3782], ["N", 0.3333, 1.0, 0.3782], ["N", 0.1667, 0.1667, 0.3782], ["N", 0.3333, 0.5, 0.3782], ["N", 0.5, 0.8333, 0.3782], ["N", 0.5, 0.3333, 0.3782], ["N", 0.6667, 0.6667, 0.3782], ["N", 0.8333, 1.0, 0.3782], ["N", 0.6667, 0.1667, 0.3782], ["N", 0.8333, 0.5, 0.3782], ["N", 0.0, 0.8333, 0.3782], ["N", 1.0, 0.3333, 0.3782], ["H", 0.3333, 1.0, 0.3555], ["H", 0.1667, 0.1667, 0.3555], ["H", 0.3333, 0.5, 0.3555], ["H", 0.5, 0.8333, 0.3555], ["H", 0.6667, 0.6667, 0.3555], ["H", 0.6667, 0.1667, 0.3555], ["H", 0.8333, 0.5, 0.3555], ["H", 0.0, 0.8333, 0.3555], ["H", 1.0, 0.3333, 0.3555], ["Ga", 0.0035, 0.497, 0.0028], ["Ga", 0.1683, 0.8328, 0.9994], ["Ga", 0.0016, 0.9989, 0.9998], ["Ga", 0.1675, 0.3271, 0.9979], ["Ga", 0.3353, 0.6685, 0.0008], ["Ga", 0.3316, 0.1638, 0.9992], ["Ga", 0.5008, 0.5009, 0.9981], ["Ga", 0.6715, 0.8317, 0.0016], ["Ga", 0.5023, 0.0008, 0.9993], ["Ga", 0.6653, 0.3302, 0.0016], ["Ga", 0.8333, 0.6607, 0.0007], ["Ga", 0.8346, 0.1628, 0.0003], ["N", 0.1692, 0.668, 0.0143], ["N", 0.3352, 0.9993, 0.014], ["N", 0.1673, 0.1634, 0.0146], ["N", 0.3318, 0.4977, 0.013], ["N", 0.5039, 0.8355, 0.0142], ["N", 0.4972, 0.3327, 0.013], ["N", 0.6672, 0.6613, 0.0148], ["N", 0.8366, 0.9968, 0.0152], ["N", 0.6667, 0.1648, 0.0146], ["N", 0.8346, 0.4965, 0.0155], ["N", 0.0005, 0.8302, 0.0134], ["N", 0.0038, 0.3296, 0.0141], ["Ga", 0.1674, 0.6676, 0.0578], ["Ga", 0.3338, 0.0002, 0.0572], ["Ga", 0.1667, 0.1663, 0.0575], ["Ga", 0.3329, 0.4989, 0.0568], ["Ga", 0.5008, 0.8343, 0.0576], ["Ga", 0.499, 0.3334, 0.057], ["Ga", 0.6664, 0.6654, 0.0577], ["Ga", 0.8342, 0.9996, 0.0579], ["Ga", 0.6665, 0.166, 0.0577], ["Ga", 0.8333, 0.4997, 0.0582], ["Ga", 0.0002, 0.8333, 0.0572], ["Ga", 0.0009, 0.3321, 0.0575], ["N", 0.0, 0.5, 0.0719], ["N", 0.1667, 0.8333, 0.0719], ["N", 0.0, 0.0, 0.0719], ["N", 0.1667, 0.3333, 0.0719], ["N", 0.3333, 0.6667, 0.0719], ["N", 0.3333, 0.1667, 0.0719], ["N", 0.5, 0.5, 0.0719], ["N", 0.6667, 0.8333, 0.0719], ["N", 0.5, 0.0, 0.0719], ["N", 0.6667, 0.3333, 0.0719], ["N", 0.8333, 0.6667, 0.0719], ["N", 0.8333, 0.1667, 0.0719], ["Ga", 0.0, 0.5, 0.1154], ["Ga", 0.1667, 0.8333, 0.1154], ["Ga", 0.0, 0.0, 0.1154], ["Ga", 0.1667, 0.3333, 0.1154], ["Ga", 0.3333, 0.6667, 0.1154], ["Ga", 0.3333, 0.1667, 0.1154], ["Ga", 0.5, 0.5, 0.1154], ["Ga", 0.6667, 0.8333, 0.1154], ["Ga", 0.5, 0.0, 0.1154], ["Ga", 0.6667, 0.3333, 0.1154], ["Ga", 0.8333, 0.6667, 0.1154], ["Ga", 0.8333, 0.1667, 0.1154], ["N", 0.1667, 0.6667, 0.1296], ["N", 0.3333, 1.0, 0.1296], ["N", 0.1667, 0.1667, 0.1296], ["N", 0.3333, 0.5, 0.1296], ["N", 0.5, 0.8333, 0.1296], ["N", 0.5, 0.3333, 0.1296], ["N", 0.6667, 0.6667, 0.1296], ["N", 0.8333, 1.0, 0.1296], ["N", 0.6667, 0.1667, 0.1296], ["N", 0.8333, 0.5, 0.1296], ["N", 0.0, 0.8333, 0.1296], ["N", 1.0, 0.3333, 0.1296], ["Ga", 0.1667, 0.6667, 0.173], ["Ga", 0.3333, 1.0, 0.173], ["Ga", 0.1667, 0.1667, 0.173], ["Ga", 0.3333, 0.5, 0.173], ["Ga", 0.5, 0.8333, 0.173], ["Ga", 0.5, 0.3333, 0.173], ["Ga", 0.6667, 0.6667, 0.173], ["Ga", 0.8333, 1.0, 0.173], ["Ga", 0.6667, 0.1667, 0.173], ["Ga", 0.8333, 0.5, 0.173], ["Ga", 0.0, 0.8333, 0.173], ["Ga", 1.0, 0.3333, 0.173], ["N", 0.0, 0.5, 0.1873], ["N", 0.1667, 0.8333, 0.1873], ["N", 0.0, 0.0, 0.1873], ["N", 0.1667, 0.3333, 0.1873], ["N", 0.3333, 0.6667, 0.1873], ["N", 0.3333, 0.1667, 0.1873], ["N", 0.5, 0.5, 0.1873], ["N", 0.6667, 0.8333, 0.1873], ["N", 0.5, 0.0, 0.1873], ["N", 0.6667, 0.3333, 0.1873], ["N", 0.8333, 0.6667, 0.1873], ["N", 0.8333, 0.1667, 0.1873], ["Ga", 0.0, 0.5, 0.2307], ["Ga", 0.1667, 0.8333, 0.2307], ["Ga", 0.0, 0.0, 0.2307], ["Ga", 0.1667, 0.3333, 0.2307], ["Ga", 0.3333, 0.6667, 0.2307], ["Ga", 0.3333, 0.1667, 0.2307], ["Ga", 0.5, 0.5, 0.2307], ["Ga", 0.6667, 0.8333, 0.2307], ["Ga", 0.5, 0.0, 0.2307], ["Ga", 0.6667, 0.3333, 0.2307], ["Ga", 0.8333, 0.6667, 0.2307], ["Ga", 0.8333, 0.1667, 0.2307], ["N", 0.1667, 0.6667, 0.2449], ["N", 0.3333, 1.0, 0.2449], ["N", 0.1667, 0.1667, 0.2449], ["N", 0.3333, 0.5, 0.2449], ["N", 0.5, 0.8333, 0.2449], ["N", 0.5, 0.3333, 0.2449], ["N", 0.6667, 0.6667, 0.2449], ["N", 0.8333, 1.0, 0.2449], ["N", 0.6667, 0.1667, 0.2449], ["N", 0.8333, 0.5, 0.2449], ["N", 0.0, 0.8333, 0.2449], ["N", 1.0, 0.3333, 0.2449], ["H", 0.3333, 1.0, 0.2676], ["H", 0.1667, 0.1667, 0.2676], ["H", 0.3333, 0.5, 0.2676], ["H", 0.5, 0.8333, 0.2676], ["H", 0.6667, 0.6667, 0.2676], ["H", 0.6667, 0.1667, 0.2676], ["H", 0.8333, 0.5, 0.2676], ["H", 0.0, 0.8333, 0.2676], ["H", 1.0, 0.3333, 0.2676], ["O", 0.6754, 0.5464, 0.8344], ["O", 0.313, 0.859, 0.9011], ["Ho", 0.6971, 0.0774, 0.6982], ["Ta", 0.0282, 0.0584, 0.743], ["O", 0.8858, 0.5766, 0.9065], ["Ta", 0.504, 0.2003, 0.7637], ["O", 0.0098, 0.9928, 0.9582], ["O", 0.024, 0.1816, 0.7129], ["O", 0.5882, 0.9102, 0.7766], ["O", 0.526, 0.0759, 0.7342], ["O", 0.1186, 0.0792, 0.8345], ["O", 0.3824, 0.2243, 0.7952], ["O", 0.6003, 0.1495, 0.796], ["O", 0.1502, 0.045, 0.7143], ["Ta", 0.4832, 0.6853, 0.6898], ["O", 0.9996, 0.5006, 0.9618], ["O", 0.9932, 0.0056, 0.6603], ["O", 0.636, 0.3541, 0.6641], ["O", 0.8332, 0.9261, 0.8523], ["O", 0.0387, 0.7635, 0.8706], ["Ta", 0.6679, 0.035, 0.8099], ["Ho", 0.6866, 0.0678, 0.9272], ["O", 0.7512, 0.6883, 0.8853], ["Ta", 0.4111, 0.8742, 0.751], ["Ta", 0.7638, 0.5614, 0.795], ["O", 0.3786, 0.0269, 0.8486], ["O", 0.1613, 0.2485, 0.8961], ["O", 0.4447, 0.5593, 0.8461], ["Ho", 0.2343, 0.4538, 0.8716], ["O", 0.2514, 0.3577, 0.8214], ["Ta", 0.9841, 0.0727, 0.8681], ["O", 0.0068, 0.2513, 0.8491], ["O", 0.6288, 0.8405, 0.911], ["O", 0.3609, 0.6962, 0.9599], ["O", 0.8309, 0.1629, 0.6634], ["Ta", 0.4545, 0.4276, 0.8222], ["Ta", 0.0579, 0.2664, 0.8059], ["O", 0.284, 0.8338, 0.719], ["O", 0.1717, 0.8541, 0.8196], ["O", 0.8617, 0.1126, 0.8023], ["Ta", 0.8436, 0.4735, 0.942], ["O", 0.3012, 0.721, 0.774], ["Ho", 0.8357, 0.8101, 0.931], ["Ho", 0.1142, 0.6404, 0.8012], ["O", 0.8403, 0.9371, 0.7403], ["O", 0.4975, 0.5312, 0.9571], ["Ta", 0.1215, 0.159, 0.6805], ["O", 0.1898, 0.8302, 0.6667], ["Ta", 0.1848, 0.6651, 0.688], ["O", 0.4734, 0.3074, 0.8517], ["O", 0.0933, 0.979, 0.7751], ["O", 0.1022, 0.2158, 0.7693], ["Ta", 0.2276, 0.8306, 0.8628], ["Ta", 0.1537, 0.1424, 0.9321], ["Ta", 0.544, 0.1878, 0.8624], ["O", 0.2359, 0.6824, 0.8475], ["Ta", 0.8721, 0.3025, 0.8763], ["O", 0.2457, 0.0583, 0.9083], ["Ho", 0.3494, 0.0361, 0.6956], ["O", 0.8053, 0.7285, 0.7804], ["O", 0.0405, 0.4628, 0.8779], ["O", 0.1722, 0.2851, 0.958], ["O", 0.6646, 0.3862, 0.7701], ["O", 0.6727, 0.808, 0.9612], ["O", 0.5701, 0.8919, 0.8364], ["O", 0.8377, 0.6425, 0.9592], ["O", 0.5611, 0.6159, 0.7188], ["O", 0.3485, 0.9977, 0.7742], ["O", 0.1933, 0.8532, 0.9582], ["Ho", 0.6461, 0.7547, 0.7565], ["O", 0.4408, 0.2483, 0.7287], ["O", 0.6997, 0.1625, 0.8491], ["O", 0.3011, 0.1703, 0.6656], ["O", 0.7508, 0.3904, 0.8662], ["O", 0.7975, 0.2796, 0.7261], ["O", 0.9898, 0.9891, 0.9042], ["O", 0.1697, 0.3245, 0.6611], ["O", 0.2995, 0.6005, 0.7078], ["O", 0.4936, 0.0139, 0.9571], ["O", 0.7677, 0.5327, 0.7156], ["O", 0.4875, 0.5377, 0.6647], ["Ta", 0.8397, 0.6003, 0.8665], ["Ta", 0.2194, 0.0321, 0.8054], ["O", 0.5349, 0.8403, 0.7219], ["O", 0.6353, 0.8348, 0.6669], ["O", 0.5115, 0.0325, 0.6682], ["O", 0.9127, 0.6045, 0.8256], ["Ta", 0.4897, 0.6771, 0.9379], ["Ho", 0.6084, 0.7591, 0.8657], ["Ho", 0.5599, 0.428, 0.6972], ["O", 0.547, 0.5275, 0.7879], ["O", 0.0458, 0.5718, 0.7186], ["O", 0.8569, 0.1285, 0.891], ["O", 0.3112, 0.1401, 0.9578], ["Ta", 0.8671, 0.4656, 0.7341], ["O", 0.5303, 0.1363, 0.9012], ["O", 0.4018, 0.597, 0.9016], ["O", 0.0538, 0.5384, 0.6614], ["Ta", 0.3295, 0.9836, 0.9339], ["O", 0.3477, 0.702, 0.6602], ["O", 0.8184, 0.1318, 0.9616], ["O", 0.9224, 0.5602, 0.7724], ["O", 0.8159, 0.3116, 0.9157], ["O", 0.0462, 0.4189, 0.7987], ["O", 0.6776, 0.349, 0.9609]]}, "structure_after_r2scan": {"lattice_angstrom": [[9.567, 5.524, 0.0], [-9.567, 5.524, 0.0], [0.0, 0.0, 45.028]], "sites_fractional": [["Ga", 0.0048, 0.5037, 0.6225], ["Ga", 0.1707, 0.8342, 0.6257], ["Ga", 0.995, 0.0013, 0.6197], ["Ga", 0.1656, 0.3381, 0.6209], ["Ga", 0.3349, 0.6752, 0.6203], ["Ga", 0.3304, 0.171, 0.6238], ["Ga", 0.4952, 0.5036, 0.6242], ["Ga", 0.6643, 0.8409, 0.6259], ["Ga", 0.5033, 0.008, 0.6271], ["Ga", 0.6613, 0.3346, 0.6257], ["Ga", 0.8323, 0.6672, 0.6167], ["Ga", 0.8322, 0.1701, 0.6246], ["N", 0.1671, 0.6726, 0.6075], ["N", 0.3336, 0.0042, 0.6109], ["N", 0.1649, 0.1683, 0.6076], ["N", 0.333, 0.5057, 0.6081], ["N", 0.5034, 0.8437, 0.6089], ["N", 0.4951, 0.3379, 0.6094], ["N", 0.6657, 0.6714, 0.6103], ["N", 0.8281, 0.9999, 0.6085], ["N", 0.6653, 0.1721, 0.6098], ["N", 0.8334, 0.5003, 0.6097], ["N", 0.0026, 0.8342, 0.6097], ["N", 0.9981, 0.3354, 0.6084], ["Ga", 0.1667, 0.6678, 0.5651], ["Ga", 0.3344, 0.0006, 0.5669], ["Ga", 0.1678, 0.1675, 0.5649], ["Ga", 0.3334, 0.5006, 0.5652], ["Ga", 0.5014, 0.8365, 0.566], ["Ga", 0.4992, 0.3336, 0.5662], ["Ga", 0.6645, 0.6677, 0.5655], ["Ga", 0.8312, 0.0, 0.5656], ["Ga", 0.6658, 0.1667, 0.5667], ["Ga", 0.8329, 0.4975, 0.5654], ["Ga", 0.0027, 0.8345, 0.5651], ["Ga", 0.999, 0.3327, 0.5655], ["N", 0.0, 0.5, 0.5512], ["N", 0.1667, 0.8333, 0.5512], ["N", 0.0, 0.0, 0.5512], ["N", 0.1667, 0.3333, 0.5512], ["N", 0.3333, 0.6667, 0.5512], ["N", 0.3333, 0.1667, 0.5512], ["N", 0.5, 0.5, 0.5512], ["N", 0.6667, 0.8333, 0.5512], ["N", 0.5, 0.0, 0.5512], ["N", 0.6667, 0.3333, 0.5512], ["N", 0.8333, 0.6667, 0.5512], ["N", 0.8333, 0.1667, 0.5512], ["Ga", 0.0, 0.5, 0.5078], ["Ga", 0.1667, 0.8333, 0.5078], ["Ga", 0.0, 0.0, 0.5078], ["Ga", 0.1667, 0.3333, 0.5078], ["Ga", 0.3333, 0.6667, 0.5078], ["Ga", 0.3333, 0.1667, 0.5078], ["Ga", 0.5, 0.5, 0.5078], ["Ga", 0.6667, 0.8333, 0.5078], ["Ga", 0.5, 0.0, 0.5078], ["Ga", 0.6667, 0.3333, 0.5078], ["Ga", 0.8333, 0.6667, 0.5078], ["Ga", 0.8333, 0.1667, 0.5078], ["N", 0.1667, 0.6667, 0.4935], ["N", 0.3333, 1.0, 0.4935], ["N", 0.1667, 0.1667, 0.4935], ["N", 0.3333, 0.5, 0.4935], ["N", 0.5, 0.8333, 0.4935], ["N", 0.5, 0.3333, 0.4935], ["N", 0.6667, 0.6667, 0.4935], ["N", 0.8333, 1.0, 0.4935], ["N", 0.6667, 0.1667, 0.4935], ["N", 0.8333, 0.5, 0.4935], ["N", 0.0, 0.8333, 0.4935], ["N", 1.0, 0.3333, 0.4935], ["Ga", 0.1667, 0.6667, 0.4501], ["Ga", 0.3333, 1.0, 0.4501], ["Ga", 0.1667, 0.1667, 0.4501], ["Ga", 0.3333, 0.5, 0.4501], ["Ga", 0.5, 0.8333, 0.4501], ["Ga", 0.5, 0.3333, 0.4501], ["Ga", 0.6667, 0.6667, 0.4501], ["Ga", 0.8333, 1.0, 0.4501], ["Ga", 0.6667, 0.1667, 0.4501], ["Ga", 0.8333, 0.5, 0.4501], ["Ga", 0.0, 0.8333, 0.4501], ["Ga", 1.0, 0.3333, 0.4501], ["N", 0.0, 0.5, 0.4359], ["N", 0.1667, 0.8333, 0.4359], ["N", 0.0, 0.0, 0.4359], ["N", 0.1667, 0.3333, 0.4359], ["N", 0.3333, 0.6667, 0.4359], ["N", 0.3333, 0.1667, 0.4359], ["N", 0.5, 0.5, 0.4359], ["N", 0.6667, 0.8333, 0.4359], ["N", 0.5, 0.0, 0.4359], ["N", 0.6667, 0.3333, 0.4359], ["N", 0.8333, 0.6667, 0.4359], ["N", 0.8333, 0.1667, 0.4359], ["Ga", 0.0, 0.5, 0.3924], ["Ga", 0.1667, 0.8333, 0.3924], ["Ga", 0.0, 0.0, 0.3924], ["Ga", 0.1667, 0.3333, 0.3924], ["Ga", 0.3333, 0.6667, 0.3924], ["Ga", 0.3333, 0.1667, 0.3924], ["Ga", 0.5, 0.5, 0.3924], ["Ga", 0.6667, 0.8333, 0.3924], ["Ga", 0.5, 0.0, 0.3924], ["Ga", 0.6667, 0.3333, 0.3924], ["Ga", 0.8333, 0.6667, 0.3924], ["Ga", 0.8333, 0.1667, 0.3924], ["N", 0.1667, 0.6667, 0.3782], ["N", 0.3333, 1.0, 0.3782], ["N", 0.1667, 0.1667, 0.3782], ["N", 0.3333, 0.5, 0.3782], ["N", 0.5, 0.8333, 0.3782], ["N", 0.5, 0.3333, 0.3782], ["N", 0.6667, 0.6667, 0.3782], ["N", 0.8333, 1.0, 0.3782], ["N", 0.6667, 0.1667, 0.3782], ["N", 0.8333, 0.5, 0.3782], ["N", 0.0, 0.8333, 0.3782], ["N", 1.0, 0.3333, 0.3782], ["H", 0.3333, 1.0, 0.3555], ["H", 0.1667, 0.1667, 0.3555], ["H", 0.3333, 0.5, 0.3555], ["H", 0.5, 0.8333, 0.3555], ["H", 0.6667, 0.6667, 0.3555], ["H", 0.6667, 0.1667, 0.3555], ["H", 0.8333, 0.5, 0.3555], ["H", 0.0, 0.8333, 0.3555], ["H", 1.0, 0.3333, 0.3555], ["Ga", 0.0034, 0.4953, 0.0026], ["Ga", 0.1681, 0.8315, 0.9994], ["Ga", 0.0013, 0.9969, 0.9997], ["Ga", 0.1669, 0.3248, 0.9978], ["Ga", 0.3354, 0.6667, 0.0007], ["Ga", 0.331, 0.1622, 0.9991], ["Ga", 0.5004, 0.4995, 0.9982], ["Ga", 0.6718, 0.8299, 0.0008], ["Ga", 0.502, 0.9996, 0.9993], ["Ga", 0.6652, 0.3291, 0.0018], ["Ga", 0.8335, 0.6592, 0.0008], ["Ga", 0.8335, 0.1605, 1.0], ["N", 0.1692, 0.6665, 0.0142], ["N", 0.335, 0.998, 0.0139], ["N", 0.1668, 0.1615, 0.0145], ["N", 0.3313, 0.496, 0.0129], ["N", 0.5045, 0.8341, 0.0138], ["N", 0.4969, 0.3313, 0.013], ["N", 0.6673, 0.6601, 0.0147], ["N", 0.8362, 0.9948, 0.015], ["N", 0.6664, 0.1635, 0.0146], ["N", 0.8349, 0.495, 0.0156], ["N", 0.0008, 0.8289, 0.0136], ["N", 0.0031, 0.3276, 0.0138], ["Ga", 0.1674, 0.6674, 0.0577], ["Ga", 0.3339, 0.0002, 0.0573], ["Ga", 0.1666, 0.1661, 0.0574], ["Ga", 0.3327, 0.4987, 0.0568], ["Ga", 0.5011, 0.8343, 0.0574], ["Ga", 0.4989, 0.3333, 0.057], ["Ga", 0.6665, 0.6654, 0.0576], ["Ga", 0.834, 0.9993, 0.0577], ["Ga", 0.6665, 0.1659, 0.0576], ["Ga", 0.8334, 0.4997, 0.0583], ["Ga", 0.0002, 0.8331, 0.0572], ["Ga", 0.0008, 0.3318, 0.0573], ["N", 0.0, 0.5, 0.0719], ["N", 0.1667, 0.8333, 0.0719], ["N", 0.0, 0.0, 0.0719], ["N", 0.1667, 0.3333, 0.0719], ["N", 0.3333, 0.6667, 0.0719], ["N", 0.3333, 0.1667, 0.0719], ["N", 0.5, 0.5, 0.0719], ["N", 0.6667, 0.8333, 0.0719], ["N", 0.5, 0.0, 0.0719], ["N", 0.6667, 0.3333, 0.0719], ["N", 0.8333, 0.6667, 0.0719], ["N", 0.8333, 0.1667, 0.0719], ["Ga", 0.0, 0.5, 0.1154], ["Ga", 0.1667, 0.8333, 0.1154], ["Ga", 0.0, 0.0, 0.1154], ["Ga", 0.1667, 0.3333, 0.1154], ["Ga", 0.3333, 0.6667, 0.1154], ["Ga", 0.3333, 0.1667, 0.1154], ["Ga", 0.5, 0.5, 0.1154], ["Ga", 0.6667, 0.8333, 0.1154], ["Ga", 0.5, 0.0, 0.1154], ["Ga", 0.6667, 0.3333, 0.1154], ["Ga", 0.8333, 0.6667, 0.1154], ["Ga", 0.8333, 0.1667, 0.1154], ["N", 0.1667, 0.6667, 0.1296], ["N", 0.3333, 1.0, 0.1296], ["N", 0.1667, 0.1667, 0.1296], ["N", 0.3333, 0.5, 0.1296], ["N", 0.5, 0.8333, 0.1296], ["N", 0.5, 0.3333, 0.1296], ["N", 0.6667, 0.6667, 0.1296], ["N", 0.8333, 1.0, 0.1296], ["N", 0.6667, 0.1667, 0.1296], ["N", 0.8333, 0.5, 0.1296], ["N", 0.0, 0.8333, 0.1296], ["N", 1.0, 0.3333, 0.1296], ["Ga", 0.1667, 0.6667, 0.173], ["Ga", 0.3333, 1.0, 0.173], ["Ga", 0.1667, 0.1667, 0.173], ["Ga", 0.3333, 0.5, 0.173], ["Ga", 0.5, 0.8333, 0.173], ["Ga", 0.5, 0.3333, 0.173], ["Ga", 0.6667, 0.6667, 0.173], ["Ga", 0.8333, 1.0, 0.173], ["Ga", 0.6667, 0.1667, 0.173], ["Ga", 0.8333, 0.5, 0.173], ["Ga", 0.0, 0.8333, 0.173], ["Ga", 1.0, 0.3333, 0.173], ["N", 0.0, 0.5, 0.1873], ["N", 0.1667, 0.8333, 0.1873], ["N", 0.0, 0.0, 0.1873], ["N", 0.1667, 0.3333, 0.1873], ["N", 0.3333, 0.6667, 0.1873], ["N", 0.3333, 0.1667, 0.1873], ["N", 0.5, 0.5, 0.1873], ["N", 0.6667, 0.8333, 0.1873], ["N", 0.5, 0.0, 0.1873], ["N", 0.6667, 0.3333, 0.1873], ["N", 0.8333, 0.6667, 0.1873], ["N", 0.8333, 0.1667, 0.1873], ["Ga", 0.0, 0.5, 0.2307], ["Ga", 0.1667, 0.8333, 0.2307], ["Ga", 0.0, 0.0, 0.2307], ["Ga", 0.1667, 0.3333, 0.2307], ["Ga", 0.3333, 0.6667, 0.2307], ["Ga", 0.3333, 0.1667, 0.2307], ["Ga", 0.5, 0.5, 0.2307], ["Ga", 0.6667, 0.8333, 0.2307], ["Ga", 0.5, 0.0, 0.2307], ["Ga", 0.6667, 0.3333, 0.2307], ["Ga", 0.8333, 0.6667, 0.2307], ["Ga", 0.8333, 0.1667, 0.2307], ["N", 0.1667, 0.6667, 0.2449], ["N", 0.3333, 1.0, 0.2449], ["N", 0.1667, 0.1667, 0.2449], ["N", 0.3333, 0.5, 0.2449], ["N", 0.5, 0.8333, 0.2449], ["N", 0.5, 0.3333, 0.2449], ["N", 0.6667, 0.6667, 0.2449], ["N", 0.8333, 1.0, 0.2449], ["N", 0.6667, 0.1667, 0.2449], ["N", 0.8333, 0.5, 0.2449], ["N", 0.0, 0.8333, 0.2449], ["N", 1.0, 0.3333, 0.2449], ["H", 0.3333, 1.0, 0.2676], ["H", 0.1667, 0.1667, 0.2676], ["H", 0.3333, 0.5, 0.2676], ["H", 0.5, 0.8333, 0.2676], ["H", 0.6667, 0.6667, 0.2676], ["H", 0.6667, 0.1667, 0.2676], ["H", 0.8333, 0.5, 0.2676], ["H", 0.0, 0.8333, 0.2676], ["H", 1.0, 0.3333, 0.2676], ["O", 0.6705, 0.5399, 0.8348], ["O", 0.3071, 0.8545, 0.9012], ["Ho", 0.6878, 0.0708, 0.6978], ["Ta", 0.027, 0.0513, 0.7427], ["O", 0.8773, 0.5704, 0.9066], ["Ta", 0.4999, 0.1939, 0.7634], ["O", 0.0062, 0.9861, 0.9581], ["O", 0.0321, 0.1821, 0.7138], ["O", 0.5826, 0.8998, 0.7767], ["O", 0.5186, 0.0672, 0.7339], ["O", 0.1106, 0.0721, 0.8338], ["O", 0.379, 0.2149, 0.7952], ["O", 0.599, 0.1426, 0.7947], ["O", 0.1475, 0.035, 0.7142], ["Ta", 0.4816, 0.6802, 0.6899], ["O", 0.9981, 0.4949, 0.9615], ["O", 0.9926, 0.0046, 0.6605], ["O", 0.6356, 0.3537, 0.664], ["O", 0.8255, 0.9186, 0.8522], ["O", 0.0326, 0.7565, 0.8707], ["Ta", 0.6635, 0.0282, 0.8101], ["Ho", 0.6817, 0.064, 0.927], ["O", 0.7454, 0.685, 0.8856], ["Ta", 0.4068, 0.8671, 0.7517], ["Ta", 0.7581, 0.5553, 0.7948], ["O", 0.3758, 0.0204, 0.8492], ["O", 0.1553, 0.2432, 0.8961], ["O", 0.4419, 0.5578, 0.8463], ["Ho", 0.2301, 0.4474, 0.8717], ["O", 0.2477, 0.3517, 0.8227], ["Ta", 0.976, 0.0659, 0.8681], ["O", 0.0018, 0.2455, 0.8492], ["O", 0.6168, 0.8389, 0.9109], ["O", 0.3605, 0.6932, 0.9598], ["O", 0.8257, 0.1551, 0.6637], ["Ta", 0.4516, 0.4243, 0.8231], ["Ta", 0.0552, 0.2599, 0.8064], ["O", 0.2818, 0.8258, 0.719], ["O", 0.1683, 0.8486, 0.8198], ["O", 0.8571, 0.1069, 0.8027], ["Ta", 0.8419, 0.4684, 0.942], ["O", 0.2921, 0.716, 0.7746], ["Ho", 0.836, 0.8024, 0.9311], ["Ho", 0.1065, 0.6323, 0.8017], ["O", 0.8387, 0.9308, 0.7394], ["O", 0.496, 0.527, 0.9573], ["Ta", 0.1236, 0.1561, 0.6806], ["O", 0.1889, 0.8262, 0.667], ["Ta", 0.1818, 0.6581, 0.6886], ["O", 0.4675, 0.3017, 0.8523], ["O", 0.0887, 0.9669, 0.7746], ["O", 0.0999, 0.2051, 0.7704], ["Ta", 0.2217, 0.8233, 0.8628], ["Ta", 0.1492, 0.1372, 0.9319], ["Ta", 0.5385, 0.1823, 0.8629], ["O", 0.2293, 0.6743, 0.8478], ["Ta", 0.8671, 0.2976, 0.8763], ["O", 0.2439, 0.0565, 0.9083], ["Ho", 0.3437, 0.0265, 0.6959], ["O", 0.7999, 0.7232, 0.7807], ["O", 0.0367, 0.4558, 0.8783], ["O", 0.1676, 0.2791, 0.9581], ["O", 0.6635, 0.3799, 0.7692], ["O", 0.675, 0.8011, 0.9604], ["O", 0.5648, 0.8868, 0.837], ["O", 0.8394, 0.6395, 0.9595], ["O", 0.5607, 0.6111, 0.719], ["O", 0.3451, 0.9904, 0.774], ["O", 0.191, 0.8497, 0.9582], ["Ho", 0.6471, 0.7535, 0.7557], ["O", 0.4382, 0.243, 0.7283], ["O", 0.693, 0.1582, 0.8485], ["O", 0.3011, 0.1647, 0.6658], ["O", 0.7456, 0.385, 0.8666], ["O", 0.7896, 0.2726, 0.7252], ["O", 0.9853, 0.9834, 0.9041], ["O", 0.1689, 0.3204, 0.6612], ["O", 0.2964, 0.5922, 0.7078], ["O", 0.4917, 0.0119, 0.9572], ["O", 0.7653, 0.5284, 0.7152], ["O", 0.4865, 0.5321, 0.6649], ["Ta", 0.8329, 0.5953, 0.8666], ["Ta", 0.2133, 0.0253, 0.8051], ["O", 0.5322, 0.8337, 0.7219], ["O", 0.6319, 0.8302, 0.6668], ["O", 0.5078, 0.0295, 0.6682], ["O", 0.9058, 0.5964, 0.8258], ["Ta", 0.4874, 0.6719, 0.9377], ["Ho", 0.6022, 0.7558, 0.8666], ["Ho", 0.5577, 0.4226, 0.6974], ["O", 0.5436, 0.518, 0.7882], ["O", 0.0402, 0.565, 0.7188], ["O", 0.8485, 0.1209, 0.8906], ["O", 0.3088, 0.1365, 0.9578], ["Ta", 0.8603, 0.4579, 0.7342], ["O", 0.5268, 0.1314, 0.9018], ["O", 0.3983, 0.587, 0.9018], ["O", 0.052, 0.5337, 0.6616], ["Ta", 0.3274, 0.9804, 0.9339], ["O", 0.3466, 0.6987, 0.6606], ["O", 0.8123, 0.1242, 0.9614], ["O", 0.9184, 0.5553, 0.7726], ["O", 0.8128, 0.3055, 0.916], ["O", 0.0463, 0.4138, 0.7986], ["O", 0.6762, 0.3452, 0.961]]}, "definitions": "The barrier for holes is the channel's valence edge less the insulator's, and that for electrons is the insulator's conduction edge less the channel's. By our own rule, the glass's valence edge passes over one filled level for every 20 anions, which in oxides usually puts it 0.2 to 0.7 eV under the highest, and with nitrogen can put it further. Its conduction edge passes over up to as many empty levels that are spread over fewer than ten atoms.", "run_times": ["r²SCAN and HSE06 on the channel's crystal in our DFT code (4 atoms): 11 s on 16 vCPUs (Intel Xeon).", "melt, quench and vibrations of the glass with PET-MAD, 6 runs (96 atoms): 1,197 to 1,975 s each on 4 vCPUs (AMD EPYC).", "r²SCAN relaxation of the glass in our DFT code, 6 runs (96 atoms): 202 to 640 s each on 16 vCPUs (AMD EPYC, Intel Xeon).", "levels of the glass in our DFT code, once with HSE06 and twice with dielectric-dependent PBE0, 6 runs (96 atoms): 179 to 404 s each on 16 vCPUs (AMD EPYC, Intel Xeon).", "melt and quench of the insulator on the channel with PET-MAD, 10 runs (273 atoms): 1,028 to 1,624 s each on 16 vCPUs (AMD EPYC).", "r²SCAN relaxation of the stack in our DFT code, 10 runs (363 atoms): 304 to 874 s each on 16 vCPUs (AMD EPYC, Intel Xeon)."]}